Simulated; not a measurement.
{"formula": "ScSnF5", "space_group": "C2/c", "property": "dielectric response", "method": {"name": "r²SCAN perturbation theory, at 0 K", "program": "dft"}, "notes": ["The indices and the reflectance, at normal incidence, hold well below the gap and above the vibrations, and the polarisability is by Clausius and Mossotti's relation. A single permittivity is a mean over directions, and the single index and the reflectance follow from the mean electronic permittivity. The principal indices are listed lowest first, and the birefringence is their spread.", "Tensors have x along a and y in the plane of a and b, and a Born tensor is that of the atom at its site's listed position, with a row for each direction of the field. An element's sites are numbered in the structure's order.", "The listed frequencies are harmonic, at Γ and transverse, with each degenerate set given once, and a negative one is imaginary. Stability away from Γ wasn't calculated.", "The values leave out spin–orbit coupling.", "The remaining notes are on the crystal's structure and ground state.", "The gap of a halide in r²SCAN is typically 25 to 35% too narrow, by our tests."], "caution": "Some of these results are doubtful; see the notes after them.", "values": {"static_permittivity": null, "electronic_permittivity": 2.68, "ionic_permittivity": null, "refractive_index": 1.64, "principal_refractive_indices": [1.593, 1.632, 1.682], "birefringence": 0.088, "reflectance_below_the_gap": 0.058, "electronic_polarisability_Å3_per_formula_unit": 9.65, "static_permittivity_tensor": null, "electronic_permittivity_tensor": [[2.7, 0, 0.07], [0, 2.54, 0], [0.07, 0, 2.8]], "born_charges_e": [{"site": "Sc", "mean": 4.0, "tensor": [[4.16, 0.49, -0.01], [-0.01, 3.83, -0.13], [0.42, 0, 4.02]]}, {"site": "Sn", "mean": 2.9, "tensor": [[2.88, 0, 0.84], [0, 2.78, 0], [0.63, 0, 3.05]]}, {"site": "F1", "mean": -1.34, "tensor": [[-0.79, 0, 0.42], [0, -1.0, 0], [0.39, 0, -2.22]]}, {"site": "F2", "mean": -1.36, "tensor": [[-0.72, 0.38, 0.23], [0.2, -2.12, -0.64], [0.19, -0.86, -1.23]]}, {"site": "F3", "mean": -1.43, "tensor": [[-2.4, -0.06, -0.85], [-0.08, -0.68, 0.01], [-0.9, 0.08, -1.2]]}], "infrared_active_frequencies_cm-1": [47, 91, 96, 130, 136, 141, 146, 168, 172, 198, 226, 251, 278, 296, 324, 386, 392, 432, 436, 444, 499], "permittivity_that_each_adds": null, "other_optical_frequencies_cm-1": [-38, 77, 95, 101, 128, 129, 171, 190, 212, 231, 251, 272, 280, 373, 392, 401, 518, 569], "highest_polar_longitudinal_frequency_cm-1": 614}, "structure": {"cell": {"a": 8.151, "b": 7.358, "c": 7.788, "beta": 105.13}, "sites": [["Sc", "4a", 0, 0, 0], ["Sn", "4e", 0, 0.5266, 0.25], ["F", "4e", 0, 0.0774, 0.25], ["F", "8f", 0.0662, 0.2558, 0.6008], ["F", "8f", 0.2442, 0.0683, 0.0531]], "relaxed_in": "r²SCAN", "starting_structure": "a calculated one from the Alexandria database"}, "ground_state": {"method": "r²SCAN", "program": "dft", "energy_above_hull_meV_per_atom": 35, "magnetic_order": "none"}, "notes_on_the_results": {"notes": ["The static permittivity is too unsure to count as a result. A vibration at Γ is imaginary, at 38i cm⁻¹, so in r²SCAN the crystal would distort, unless zero-point motion or heat holds it. The ions' response holds only at a minimum. Moving the atoms along the vibration at 38i cm⁻¹ would lower the space group to P-1. As calculated, the static permittivity would be 8.19 along b, and from 9.67 to 18.2 in the plane of a and c, with a mean of 12.0.", "The lowest optical vibration's kinetic energy is 96% F, and the highest one's 99% F.", "By site, the lowest vibration's kinetic energy is 57% F3 and 33% F1.", "The structure's symmetry forbids piezoelectricity.", "The remaining notes are on the crystal's structure and ground state.", "The crystal's relaxation moved far from the starting structure."], "on_the_method": {"known_error": "In our tests against measurements, in r²SCAN, electronic permittivities under 5, in transition metals' compounds, were typically 10% off (4 crystals)."}}, "run_times": {"this_property": ["r²SCAN DFPT Γ-point phonons, permittivity and Born charges with their ground state (14 atoms, 45 k-points, further k-points of its own for the field's response): 41 s on 16 vCPUs (AMD EPYC)."]}}